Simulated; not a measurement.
{"formula": "NaHgF3", "space_group": "P2_13", "property": "phonon spectrum", "method": {"name": "harmonic phonons by finite displacements in r²SCAN", "program": "The DFT code for the forces and phonopy 4.13 for the interpolation, with our own scripts for the force constants and sums", "known_error": "In our tests of r²SCAN on insulators without moments, the highest optical frequency at Γ, without any longitudinal shift, was typically 1.3% from the measured one (91 crystals) and the entropy at 298 K 1.2% (62), with nine in ten within about 6 and 4%, but one soft polar mode was 30% too low."}, "notes": ["The force constants are from frozen waves at 4 distinct wavevectors, on a superlattice that is at least 13 Å across.", "The LO–TO splitting is from Born charges and ε∞ found by perturbation theory with r²SCAN.", "The optical frequencies at Γ are without the shift of the longitudinal modes.", "The sums over the modes are given whether or not the crystal survives to each temperature, and leave out anharmonicity and thermal expansion.", "An instability between the calculated wavevectors could be missed, as could a weak one to a uniform strain.", "The Debye temperature is that of a Debye spectrum with the same mean frequency, and can lie far from the usual one, which rests on the sound waves.", "The dispersion's lines are in the reciprocal axes of the conventional cell, and run from Γ up to the wave that doubles the primitive cell. A point with * is interpolated, which is least sure for the lowest branches, and can make a real mode imaginary. At ζ = 0 the longitudinal modes have their shift for that direction.", "The values leave out spin–orbit coupling.", "The remaining notes are on the crystal's structure and ground state.", "The gap of a halide in r²SCAN is typically 25 to 35% too narrow, by our tests.", "With spin–orbit coupling a gap in r²SCAN is usually too narrow, so it needn't be nearer the real one than the gap without."], "caution": "The crystal's structure or ground state is in some doubt; see the notes after the results.", "structure": {"cell": {"a": 6.731}, "sites": [["Na", "4a", 0.3655, 0.3655, 0.3655], ["Hg", "4a", 0.0885, 0.0885, 0.0885], ["F", "12b", 0.0284, 0.2679, 0.3744]], "relaxed_in": "r²SCAN", "starting_structure": "a calculated one from the Alexandria database"}, "values": {"has_imaginary_modes": false, "highest_frequency_cm-1": 415, "optical_frequencies_at_gamma_cm-1": [48, 48, 50, 50, 50, 70, 70, 70, 77, 128, 128, 135, 135, 135, 144, 152, 152, 152, 167, 167, 167, 178, 178, 187, 187, 187, 193, 193, 193, 205, 205, 205, 209, 209, 216, 218, 218, 218, 256, 256, 256, 269, 272, 272, 273, 273, 273, 282, 282, 282, 330, 330, 330, 368, 405, 405, 405], "highest_longitudinal_frequency_at_gamma_cm-1": 413, "frequencies_at_zone_boundary_cm-1": {"X": [33, 33, 38, 38, 44, 44, 57, 57, 68, 68, 78, 78, 122, 122, 129, 129, 141, 141, 142, 142, 150, 150, 158, 158, 166, 166, 171, 171, 183, 183, 193, 193, 212, 212, 222, 222, 224, 224, 244, 244, 246, 246, 255, 255, 266, 266, 269, 269, 282, 282, 299, 299, 313, 313, 336, 336, 402, 402, 410, 410], "M": [39, 39, 40, 40, 59, 59, 61, 61, 63, 63, 76, 76, 118, 118, 122, 122, 141, 141, 146, 146, 154, 154, 159, 159, 168, 168, 176, 176, 181, 181, 199, 199, 208, 208, 211, 211, 222, 222, 231, 231, 248, 248, 252, 252, 272, 272, 274, 274, 287, 287, 295, 295, 313, 313, 344, 344, 391, 391, 415, 415], "R": [44, 44, 44, 44, 53, 53, 53, 53, 72, 72, 72, 72, 124, 124, 124, 124, 144, 144, 144, 144, 158, 158, 158, 158, 169, 169, 169, 169, 194, 194, 194, 194, 210, 210, 210, 210, 234, 234, 234, 234, 247, 247, 247, 247, 290, 290, 290, 290, 293, 293, 293, 293, 300, 300, 300, 300, 409, 409, 409, 409]}, "dispersion_cm-1": {"(ζ, 0, 0)": {"ζ = 0": [0, 0, 0, 48, 48, 50, 50, 56, 70, 70, 70, 77, 128, 128, 135, 135, 138, 144, 152, 152, 152, 167, 167, 172, 178, 178, 187, 187, 187, 193, 193, 193, 205, 205, 205, 209, 209, 216, 218, 218, 224, 256, 256, 269, 271, 272, 272, 273, 273, 277, 282, 282, 304, 330, 330, 368, 396, 405, 405, 413], "ζ = 1/4*": [20, 21, 38, 43, 45, 51, 53, 54, 63, 65, 78, 80, 127, 127, 132, 134, 138, 142, 144, 151, 155, 158, 162, 162, 167, 169, 174, 176, 184, 186, 192, 193, 210, 212, 213, 214, 219, 222, 228, 233, 237, 250, 258, 262, 265, 266, 273, 273, 274, 286, 287, 292, 306, 325, 327, 357, 399, 403, 407, 412], "ζ = 1/2": [33, 33, 38, 38, 44, 44, 57, 57, 68, 68, 78, 78, 122, 122, 129, 129, 141, 141, 142, 142, 150, 150, 158, 158, 166, 166, 171, 171, 183, 183, 193, 193, 212, 212, 222, 222, 224, 224, 244, 244, 246, 246, 255, 255, 266, 266, 269, 269, 282, 282, 299, 299, 313, 313, 336, 336, 402, 402, 410, 410]}, "(ζ, ζ, 0)": {"ζ = 0": [0, 0, 0, 48, 48, 50, 50, 56, 70, 70, 70, 77, 128, 128, 135, 135, 138, 144, 152, 152, 152, 167, 167, 172, 178, 178, 187, 187, 187, 193, 193, 193, 205, 205, 205, 209, 209, 216, 218, 218, 224, 256, 256, 269, 271, 272, 272, 273, 273, 277, 282, 282, 304, 330, 330, 368, 396, 405, 405, 413], "ζ = 1/4*": [24, 28, 44, 46, 46, 50, 53, 59, 62, 66, 77, 81, 121, 123, 128, 131, 137, 141, 142, 146, 152, 154, 160, 165, 165, 169, 173, 180, 181, 187, 193, 201, 204, 209, 215, 216, 219, 220, 230, 237, 244, 249, 256, 259, 265, 267, 274, 275, 279, 287, 293, 296, 304, 321, 332, 353, 395, 399, 410, 414], "ζ = 1/2": [39, 39, 40, 40, 59, 59, 61, 61, 63, 63, 76, 76, 118, 118, 122, 122, 141, 141, 146, 146, 154, 154, 159, 159, 168, 168, 176, 176, 181, 181, 199, 199, 208, 208, 211, 211, 222, 222, 231, 231, 248, 248, 252, 252, 272, 272, 274, 274, 287, 287, 295, 295, 313, 313, 344, 344, 391, 391, 415, 415]}, "(ζ, ζ, ζ)": {"ζ = 0": [0, 0, 0, 48, 48, 50, 50, 56, 70, 70, 70, 77, 128, 128, 135, 135, 138, 144, 152, 152, 152, 167, 167, 172, 178, 178, 187, 187, 187, 193, 193, 193, 205, 205, 205, 209, 209, 216, 218, 218, 224, 256, 256, 269, 271, 272, 272, 273, 273, 277, 282, 282, 304, 330, 330, 368, 396, 405, 405, 413], "ζ = 1/4*": [30, 30, 43, 48, 49, 53, 53, 57, 59, 67, 80, 81, 114, 124, 130, 133, 133, 136, 143, 146, 148, 156, 159, 161, 169, 170, 175, 182, 182, 188, 194, 198, 205, 205, 206, 221, 224, 227, 229, 234, 245, 252, 253, 255, 267, 273, 275, 277, 282, 283, 294, 300, 301, 320, 335, 338, 397, 400, 409, 415], "ζ = 1/2": [44, 44, 44, 44, 53, 53, 53, 53, 72, 72, 72, 72, 124, 124, 124, 124, 144, 144, 144, 144, 158, 158, 158, 158, 169, 169, 169, 169, 194, 194, 194, 194, 210, 210, 210, 210, 234, 234, 234, 234, 247, 247, 247, 247, 290, 290, 290, 290, 293, 293, 293, 293, 300, 300, 300, 300, 409, 409, 409, 409]}}, "density_of_states": {"bin_width_cm-1": 25, "percent_of_modes": [1, 8, 8, 3, 3, 10, 11, 8, 10, 7, 9, 9, 3, 3, 0, 3, 4]}, "mean_frequency_cm-1": 195, "mean_frequency_by_element_cm-1": {"Na": 203, "Hg": 87, "F": 229}, "debye_temperature_of_the_mean_frequency_K": 375, "widest_gap_cm-1": 32, "branch_groups": [{"branches": 12, "range_cm-1": [0, 81], "kinetic_energy_percent": {"Hg": 78, "F": 17}}, {"branches": 44, "range_cm-1": [113, 368], "kinetic_energy_percent": {"F": 69, "Na": 26}}, {"branches": 4, "range_cm-1": [391, 415], "kinetic_energy_percent": {"F": 94}}], "zero_point_energy_meV_per_atom": 36.3, "vibrational_free_energy_meV_per_atom": {"50 K": 36, "100 K": 32, "200 K": 13, "298 K": -15, "600 K": -144, "1000 K": -374}, "vibrational_entropy_J_per_K_mol_atoms": {"50 K": 4.2, "100 K": 11.1, "200 K": 23.3, "298 K": 32.0, "600 K": 48.6, "1000 K": 61.2}, "isochoric_heat_capacity_J_per_K_mol_atoms": {"50 K": 6.4, "100 K": 13.9, "200 K": 20.7, "298 K": 22.8, "600 K": 24.4, "1000 K": 24.7}, "isochoric_specific_heat_at_298_K_J_per_g_K": 0.407, "mean_on_site_force_constant_N_per_m": {"Na": 61, "Hg": 150, "F": 68}, "rms_displacement_along_one_axis_at_298_K_Å": {"Na": 0.131, "Hg": 0.122, "F": 0.143}, "rms_displacement_along_one_axis_at_0_K_Å": {"Na": 0.065, "Hg": 0.038, "F": 0.071}}, "ground_state": {"method": "r²SCAN", "program": "dft", "energy_above_hull_meV_per_atom": 20, "magnetic_order": "none"}, "notes_on_the_results": {"notes": ["The zone's boundary is listed only where a wave doubles the cell. The softest mode there has 84% of its kinetic energy on Hg and 13% on F, and moves the atoms mostly across the wavevector. Hg moves furthest.", "The remaining notes are on the crystal's structure and ground state.", "Another structure of this formula, one built by analogy with a form of NaCdF₃, in space group R3c, lies 7 meV per atom below the crystal."]}, "run_times": {"this_property": ["r²SCAN single point (20 atoms, 128 k-points): 29 s on 4 vCPUs (Intel Xeon).", "r²SCAN single point, 45 runs: from 12 s (20 atoms, 128 k-points) to 2.8 min (40 atoms, 64 k-points) on 16 vCPUs, summing to 37 min.", "r²SCAN DFPT permittivity and Born charges with their ground state (20 atoms, 54 k-points, further k-points of its own for the field's response): 21 s on 16 vCPUs (AMD EPYC).", "phonopy, phonon spectrum and thermal properties from given force constants (20 atoms): 3 s on 4 vCPUs (Intel Xeon).", "phonopy, phonon density of states from given force constants (20 atoms): 1 s on 4 vCPUs (Intel Xeon).", "phonopy, phonon dispersion from given force constants (20 atoms): 1 s on 4 vCPUs (Intel Xeon).", "Together these used 10 vCPU-hours."]}}